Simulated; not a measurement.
{"material": "amorphous Sc₀.₇Zr₀.₃O₁.₆₅ on 4H-SiC", "family": "amorphous insulators on GaN and silicon carbide", "design": {"channel": "4H-SiC", "host": "Sc", "guest": "Zr", "share": 0.3, "nitrogen": 0}, "what": "one cell of amorphous Sc₀.₇Zr₀.₃O₁.₆₅", "formula": "Sc28Zr12O66", "method": "Quenched from the melt with the learned potential PET-MAD, which also gave the vibrations, and relaxed with its cell in r²SCAN (our DFT code). The gap with vibrations is from one snapshot, so its difference from the gap at rest is noisy. A gap is at Γ. It passes over one filled level for every 20 anions, and up to as many empty ones that are spread over fewer than ten atoms. The optical permittivity is from r²SCAN in VASP.", "check_against_measurements": {"summary": "Barriers for holes were compared with 18 photoemission values from three groups, mostly of simple oxides on GaN. A change of insulator within one group's values was 0.63 eV off, against 1.03 eV for predicting no change, but among the metal oxides alone it was hardly better than predicting no change. Barriers for electrons failed the same check (1.6 eV off, no better than no change), and oxynitrides, the interface's own dipole and the other properties are unchecked.", "properties": {"barrier for holes": {"bar": "missed, with an error in a change of 0.63 eV, where 0.5 was allowed and predicting no change gives 1.03", "least_change_taken_as_resolved": "0.65 eV"}}, "failed": {"barrier for electrons": "an error in a change of 1.63 eV, against a bar of 0.50 and 1.60 for predicting no change"}}, "known_limit": "Against 12 measured cases on GaN and SiC, ten of this method's conduction edges were within about 0.8 eV, as often high as low. MgO's was about 3 eV too low, and that of an oxide of Al and Ti 1.5 eV too high. So a change in the barrier for electrons between insulators was no better than predicting none.", "caveats": ["By our own rule, a cell is partly crystallised if its cations' strongest Bragg peak is over half a perfect crystal's. Glassy ones have 0.15 to 0.4 of it, and some lie between.", "The hybrid's gaps of these glasses can miss those of real films by about 2 eV either way. Silica's is 9.9 eV against a measured 8.9 (Afanas'ev and Stesmans, 2000), and MgO's barriers on GaN are 2.3 eV for holes and 0.1 for electrons, against a measured 1.2 and 2.8 (Supardan and colleagues, 2019)."], "quench_ps": 13.8, "partly_crystallised": false, "density_g_cm3": 4.084, "optical_permittivity_zz": 4.188, "gap_ev": {"r2scan": 4.344, "hse06": 5.478, "dielectric_dependent_pbe0": 6.133, "dielectric_dependent_pbe0_with_vibrations": 6.037}, "cations": {"Sc": {"anions_around": 6.0, "median_bond_angstrom": 2.126}, "Zr": {"anions_around": 6.167, "median_bond_angstrom": 2.112}}, "largest_force_left_ev_angstrom": 0.023, "structure_from_learned_potential": {"lattice_angstrom": [[11.244, 0.0, 0.0], [0.0, 11.244, 0.0], [0.0, 0.0, 11.244]], "sites_fractional": [["Zr", 0.7579, 0.1553, 0.5771], ["Sc", 0.411, 0.7119, 0.1046], ["Sc", 0.9583, 0.561, 0.2969], ["Zr", 0.8686, 0.8591, 0.7312], ["O", 0.7352, 0.2769, 0.9527], ["Zr", 0.2272, 0.2855, 0.6715], ["Zr", 0.7104, 0.3719, 0.7872], ["Sc", 0.3891, 0.4459, 0.9188], ["O", 0.5748, 0.1786, 0.1794], ["O", 0.3895, 0.194, 0.6057], ["O", 0.5305, 0.6742, 0.2393], ["Zr", 0.3912, 0.0089, 0.5045], ["O", 0.6349, 0.735, 0.5059], ["Zr", 0.6008, 0.1006, 0.3332], ["O", 0.3077, 0.5867, 0.0245], ["O", 0.1485, 0.622, 0.7009], ["O", 0.3312, 0.0454, 0.8707], ["O", 0.4085, 0.3419, 0.0601], ["O", 0.8864, 0.76, 0.5656], ["Sc", 0.5652, 0.8161, 0.3606], ["O", 0.2237, 0.0337, 0.4236], ["Sc", 0.4605, 0.1307, 0.7648], ["O", 0.9153, 0.5814, 0.1226], ["O", 0.7712, 0.0539, 0.3369], ["O", 0.97, 0.9388, 0.2618], ["Zr", 0.6356, 0.5349, 0.2932], ["Sc", 0.4255, 0.8675, 0.8368], ["Sc", 0.2688, 0.1641, 0.2978], ["O", 0.1252, 0.8138, 0.9868], ["Sc", 0.2248, 0.9169, 0.0997], ["Sc", 0.4976, 0.0246, 0.0887], ["O", 0.6562, 0.5106, 0.6782], ["O", 0.1357, 0.2935, 0.5088], ["O", 0.7517, 0.8236, 0.3005], ["O", 0.5793, 0.9603, 0.8341], ["O", 0.8866, 0.1184, 0.144], ["Sc", 0.9702, 0.3616, 0.5707], ["O", 0.9112, 0.5359, 0.63], ["O", 0.0776, 0.3736, 0.7259], ["Sc", 0.826, 0.4413, 0.0424], ["Sc", 0.5623, 0.6245, 0.7927], ["O", 0.8236, 0.8066, 0.0506], ["O", 0.0101, 0.7137, 0.3605], ["O", 0.3235, 0.4307, 0.5716], ["Sc", 0.3211, 0.6163, 0.6308], ["Sc", 0.1289, 0.4625, 0.0793], ["O", 0.1274, 0.8284, 0.5245], ["Sc", 0.4505, 0.3112, 0.4714], ["O", 0.1192, 0.057, 0.9888], ["O", 0.3159, 0.3309, 0.3402], ["Sc", 0.7563, 0.6164, 0.5671], ["O", 0.1306, 0.497, 0.2497], ["O", 0.9699, 0.3567, 0.0832], ["O", 0.3857, 0.8761, 0.0274], ["O", 0.5153, 0.159, 0.9525], ["Zr", 0.8938, 0.8483, 0.3994], ["Sc", 0.2284, 0.7828, 0.3833], ["O", 0.836, 0.4759, 0.8696], ["O", 0.3375, 0.2924, 0.824], ["O", 0.8338, 0.2872, 0.6768], ["O", 0.569, 0.9702, 0.4735], ["O", 0.4362, 0.9708, 0.6705], ["O", 0.638, 0.1933, 0.7373], ["Sc", 0.8046, 0.9428, 0.1636], ["O", 0.4278, 0.1429, 0.3833], ["Sc", 0.968, 0.7178, 0.0036], ["Sc", 0.5794, 0.305, 0.0562], ["O", 0.5651, 0.4472, 0.8904], ["O", 0.0274, 0.4905, 0.4528], ["O", 0.179, 0.3006, 0.026], ["O", 0.6256, 0.2182, 0.4804], ["O", 0.7033, 0.7577, 0.7538], ["Sc", 0.2138, 0.672, 0.8779], ["O", 0.5343, 0.9517, 0.2448], ["Sc", 0.3201, 0.1987, 0.988], ["Sc", 0.5989, 0.8656, 0.6322], ["O", 0.8151, 0.9669, 0.863], ["Sc", 0.6931, 0.0976, 0.8971], ["O", 0.1771, 0.107, 0.6933], ["Sc", 0.9915, 0.5317, 0.7871], ["O", 0.3167, 0.0842, 0.1406], ["O", 0.9501, 0.0122, 0.4818], ["O", 0.3858, 0.8358, 0.44], ["Sc", 0.6889, 0.8391, 0.9337], ["O", 0.028, 0.9388, 0.7205], ["O", 0.2688, 0.7874, 0.2084], ["Zr", 0.035, 0.191, 0.0781], ["O", 0.5403, 0.4465, 0.3987], ["O", 0.0812, 0.5677, 0.9432], ["O", 0.7874, 0.56, 0.3857], ["O", 0.9364, 0.7169, 0.8288], ["Zr", 0.1643, 0.9777, 0.8315], ["O", 0.2554, 0.8283, 0.7947], ["O", 0.3622, 0.5737, 0.7974], ["Sc", 0.0479, 0.6586, 0.5488], ["O", 0.6774, 0.4373, 0.1495], ["O", 0.5388, 0.7282, 0.943], ["Sc", 0.1034, 0.9969, 0.561], ["O", 0.2313, 0.6214, 0.4653], ["O", 0.4682, 0.7388, 0.6929], ["O", 0.0917, 0.1845, 0.2468], ["Zr", 0.9395, 0.1187, 0.3311], ["O", 0.7546, 0.9789, 0.627], ["O", 0.6691, 0.985, 0.0473], ["Zr", 0.201, 0.444, 0.4144], ["O", 0.8851, 0.2384, 0.4574]]}, "structure_after_r2scan": {"lattice_angstrom": [[11.422, -0.315, 0.074], [-0.315, 10.645, -0.293], [0.074, -0.293, 11.417]], "sites_fractional": [["Zr", 0.7443, 0.1589, 0.579], ["Sc", 0.3872, 0.7114, 0.1275], ["Sc", 0.9786, 0.5576, 0.299], ["Zr", 0.8744, 0.8692, 0.7299], ["O", 0.7327, 0.2843, 0.9579], ["Zr", 0.2396, 0.2979, 0.6653], ["Zr", 0.7103, 0.376, 0.793], ["Sc", 0.3879, 0.453, 0.9234], ["O", 0.5806, 0.1916, 0.1841], ["O", 0.4112, 0.2217, 0.6107], ["O", 0.5012, 0.6715, 0.249], ["Zr", 0.3872, 0.0259, 0.5221], ["O", 0.6598, 0.7526, 0.494], ["Zr", 0.6008, 0.1161, 0.337], ["O", 0.2889, 0.5843, 0.0247], ["O", 0.1381, 0.616, 0.701], ["O", 0.3325, 0.038, 0.8773], ["O", 0.4109, 0.3521, 0.0611], ["O", 0.891, 0.7593, 0.5695], ["Sc", 0.5474, 0.8242, 0.37], ["O", 0.2268, 0.0148, 0.4203], ["Sc", 0.454, 0.1507, 0.7724], ["O", 0.9481, 0.5874, 0.1269], ["O", 0.7556, 0.0333, 0.3358], ["O", 0.9287, 0.8955, 0.2513], ["Zr", 0.6514, 0.5772, 0.2897], ["Sc", 0.4312, 0.8647, 0.8395], ["Sc", 0.2699, 0.1618, 0.3076], ["O", 0.1314, 0.8168, 0.9691], ["Sc", 0.2285, 0.9217, 0.0907], ["Sc", 0.4983, 0.0282, 0.097], ["O", 0.6517, 0.4937, 0.6718], ["O", 0.1476, 0.2753, 0.5053], ["O", 0.7155, 0.7787, 0.2762], ["O", 0.5915, 0.944, 0.8209], ["O", 0.886, 0.0932, 0.1449], ["Sc", 0.9768, 0.3463, 0.568], ["O", 0.9075, 0.5284, 0.6249], ["O", 0.0808, 0.3633, 0.7178], ["Sc", 0.8328, 0.4428, 0.0454], ["Sc", 0.5461, 0.6098, 0.7715], ["O", 0.8091, 0.7803, 0.0356], ["O", 0.0253, 0.721, 0.3761], ["O", 0.3251, 0.4453, 0.568], ["Sc", 0.3076, 0.653, 0.6339], ["Sc", 0.1221, 0.4757, 0.0814], ["O", 0.1477, 0.8336, 0.56], ["Sc", 0.4642, 0.3409, 0.4714], ["O", 0.1304, 0.0607, 0.9813], ["O", 0.3287, 0.341, 0.3408], ["Sc", 0.7545, 0.6154, 0.577], ["O", 0.1436, 0.4987, 0.2536], ["O", 0.9647, 0.3482, 0.0918], ["O", 0.3862, 0.8683, 0.0299], ["O", 0.516, 0.1555, 0.9578], ["Zr", 0.8585, 0.8056, 0.3941], ["Sc", 0.2186, 0.8038, 0.3923], ["O", 0.8355, 0.4919, 0.8787], ["O", 0.3289, 0.2901, 0.8319], ["O", 0.8335, 0.2914, 0.6796], ["O", 0.5683, 0.9917, 0.4878], ["O", 0.4418, 0.9816, 0.6794], ["O", 0.6346, 0.1924, 0.7429], ["Sc", 0.7771, 0.9153, 0.1608], ["O", 0.4281, 0.1496, 0.3903], ["Sc", 0.9667, 0.7199, 0.994], ["Sc", 0.5777, 0.3176, 0.0589], ["O", 0.5598, 0.444, 0.8825], ["O", 0.0305, 0.4758, 0.45], ["O", 0.177, 0.3058, 0.0412], ["O", 0.6333, 0.244, 0.4761], ["O", 0.7076, 0.7433, 0.7359], ["Sc", 0.2118, 0.6612, 0.8753], ["O", 0.5279, 0.9529, 0.2502], ["Sc", 0.3099, 0.1992, 0.9967], ["Sc", 0.6027, 0.8772, 0.6351], ["O", 0.8151, 0.9685, 0.8689], ["Sc", 0.6893, 0.093, 0.9002], ["O", 0.2201, 0.0961, 0.675], ["Sc", 0.9875, 0.5265, 0.7796], ["O", 0.32, 0.0892, 0.1451], ["O", 0.9583, 0.9721, 0.4605], ["O", 0.3846, 0.8398, 0.4506], ["Sc", 0.6874, 0.8192, 0.9181], ["O", 0.0247, 0.9783, 0.7248], ["O", 0.2543, 0.799, 0.2123], ["Zr", 0.0339, 0.1806, 0.086], ["O", 0.5695, 0.4794, 0.4058], ["O", 0.0715, 0.5624, 0.9344], ["O", 0.8132, 0.5955, 0.381], ["O", 0.9444, 0.7291, 0.8191], ["Zr", 0.1722, 0.966, 0.821], ["O", 0.2662, 0.812, 0.7793], ["O", 0.3525, 0.5675, 0.7908], ["Sc", 0.0451, 0.6603, 0.5533], ["O", 0.6857, 0.4637, 0.1479], ["O", 0.5315, 0.7182, 0.9199], ["Sc", 0.1003, 0.0054, 0.5588], ["O", 0.2291, 0.6311, 0.4693], ["O", 0.4714, 0.7373, 0.6781], ["O", 0.0917, 0.1576, 0.2499], ["Zr", 0.9325, 0.0842, 0.3268], ["O", 0.7635, 0.9835, 0.6297], ["O", 0.6557, 0.9698, 0.0407], ["Zr", 0.2063, 0.4462, 0.4147], ["O", 0.8887, 0.2093, 0.4665]]}, "run_times": ["r²SCAN and HSE06 on the channel's crystal in our DFT code (8 atoms): 8 s on 16 vCPUs (Intel Xeon).", "melt, quench and vibrations of the glass with PET-MAD, 6 runs (106 atoms): 1,448 to 1,593 s each on 4 vCPUs (AMD EPYC, Intel Xeon).", "r²SCAN relaxation of the glass in our DFT code, 6 runs (106 atoms): 140 to 406 s each on 16 vCPUs (AMD EPYC, Intel Xeon).", "levels of the glass in our DFT code, once with HSE06 and twice with dielectric-dependent PBE0, 6 runs (106 atoms): 230 to 471 s each on 16 vCPUs (AMD EPYC, Intel Xeon).", "melt and quench of the insulator on the channel with PET-MAD, 10 runs (278 atoms): 584 to 1,831 s each on 16 vCPUs (AMD EPYC, Intel Xeon).", "r²SCAN relaxation of the stack in our DFT code, 10 runs (374 atoms): 157 to 409 s each on 16 vCPUs (AMD EPYC)."]}